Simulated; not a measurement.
{"property": "XPS core-level shifts at a defect", "host": "monoclinic HfO₂", "formula": "HfO2", "space_group": "P2_1/c", "defect": "C on a site of O next to a vacancy of O", "symbol": "C_O–v_O(-2)", "charge": -2, "series": ["Core-level shifts of C in monoclinic HfO₂", "Core-level shifts of the host's atoms around a guest on a site of O next to a vacancy of O in monoclinic HfO₂"], "method": "Every value is calculated by DFT, and not measured, in the plane-wave PAW program VASP 6.6.1. The cell has 144 sites, on a lattice from r²SCAN in our DFT code, with one mean-value k-point, a cutoff of 410 eV and the PAW files C, Hf_sv_GW and O. The start is the lowest state of this charge in an earlier search of many sites, shapes and spins, in r²SCAN and HSE06. Its relaxation is in the meta-GGA r²SCAN, as a closed shell. That state's bonds, charges and core levels are used to choose at most three atoms, within 5.5 Å of the defect. On that structure, r²SCAN, the screened hybrid HSE06 and the GGA PBEsol give each one's binding energy as the difference of two total energies (ΔSCF), without and with a whole core hole. Its electron leaves the cell, the valence electrons relax, and the atoms and the other core electrons are held. The hole has no spin, and there is no spin–orbit coupling. Such an energy holds a constant of the PAW file, so only its shift is given, from a reference in the same supercell. Our own code aligns each cell with the perfect one by its far atoms' core levels, and takes out the potential of a charged defect's images, as Kumagai and Oba's point charges (Phys. Rev. B 89, 195205) in the crystal's calculated static permittivity. Bader charges are from critic2, with the smooth valence density summed in the whole density's basins, so they can differ from all-electron ones. The warm-ups start from neutral atoms' density, which in a charged cell draws a harmless warning from VASP's mixer (BRMIX).", "definitions": "A positive shift is to a higher binding energy. It's that between two peaks of one sample, with one Fermi level, in the limit of few defects. A defect that moves the Fermi level also moves all the peaks together, which isn't counted. A charged defect's own potential is counted, with no screening by free carriers or by a nearby defect of the other sign. The initial-state part is from the Kohn–Sham core level in the ground state, and the screening part is the rest, which is negative where the electrons screen the hole better than at the reference. The final state is the one that an SCF with a closed shell reached, and there are no satellites, widths or intensities. Few atoms lie beside a dilute defect, so a shift doesn't show that its peak could be seen. A small v is a vacancy.", "lab_check": "This method missed its lab check, whose mark was a mean miss of 25%. On 36 shifts of a host's atom with one or two known bonds changed, r²SCAN's mean miss was 0.63 eV, or 56% of the measured shifts' mean size (59% in HSE06 and 52% in PBEsol). Of the 34 that were measured at 0.3 eV or more, it gave 33 the right sign and 1 almost no shift, but it gave the smaller shift of Si–H in silicon the wrong sign. All are lines of O, C, Si, Ge or As, so no metal's line was checked, and none was measured at a lone defect in a bulk crystal. They are of the same bond at a surface, at an interface or in a film, where its strain, screening and charge differ. Our shift was too large in 13 of the 14 where our defect was charged (mostly O–H), and too small in 15 of the 22 where it was neutral. On 6 shifts between two forms of a guest, mostly in heavily doped or implanted samples, r²SCAN's mean miss was 2.55 eV (89%), with every sign right. Most of that miss is from two shifts in SiO₂ between forms of opposite charge, which it made about 2.5 times too large.", "known_error": "In our tests in r²SCAN, a cell about twice as large moved 35 shifts at 16 charged defects by a mean 0.02 eV (1.5% of their mean size) and at most 0.08, and 12 shifts at 6 neutral ones by a mean 0.04 eV (6%) and at most 0.15, at a deep defect in silicon. A cutoff of 600 eV with harder PAW files for the light elements moved 20 shifts by a mean 0.01 eV (0.7%). Like atoms' core levels in the perfect cells differ by up to 0.04 eV, and mostly by under 0.01, so a shift of under 0.1 eV means little. Searching 61 defects again, with three times the random moves, found a lower state at 7 of their 183 stable charges (4%).", "notes": ["In our tests on a few gas molecules, this PAW file for Hf, with its frozen core, made Hf 4f shifts from the HfO₂ molecule's line about 0.3 eV (19%) larger than all-electron ΔSCF's in PySCF."], "lines": [{"line": "C 1s", "atom": "C1", "which": "the defect's own C", "neighbours_in_r²SCAN": "4 Hf at 2.08 to 2.15 Å and 1 O at 2.63 Å", "Bader_charge_in_r²SCAN_e": -1.88, "against": "the line of C_i(+4) in the same crystal", "note": "With the hole the far atoms feel only part of the charge that they do of a hole in the perfect crystal (68% in r²SCAN). So some charge may have fallen towards that hole, or another final state may lie close by, and this shift is less sure.", "shift_eV": {"r²SCAN": -12.33, "HSE06": -12.47, "PBEsol": -11.58}, "agreement_between_methods": "The three methods agree on the sign. They span 0.89 eV, or 7% of their mean size.", "parts_in_r²SCAN_eV": {"initial_state": -10.75, "screening": -1.58}, "alignment_and_images_included_in_r²SCAN_eV": -1.18, "reference_sites_in_r²SCAN": [{"neighbours": "4 O at 1.39 to 1.43 Å and 4 Hf at 2.61 to 2.81 Å", "Bader_charge_e": 2.1}]}, {"line": "Hf 4f", "atom": "Hf4", "which": "the Hf whose bonds the defect changes most, or one of several such, which is on or near a site of its own, 2.1 Å from the nearest part of the defect", "neighbours_in_r²SCAN": "5 O at 2.08 to 2.23 Å and 1 C at 2.12 Å", "Bader_charge_in_r²SCAN_e": 2.3, "against": "the line of Hf in the perfect crystal", "shift_eV": {"r²SCAN": -1.92, "HSE06": -1.97, "PBEsol": -1.75}, "agreement_between_methods": "The three methods agree on the sign. They span 0.22 eV, or 12% of their mean size.", "parts_in_r²SCAN_eV": {"initial_state": -1.31, "screening": -0.61}, "alignment_and_images_included_in_r²SCAN_eV": -0.4, "reference_sites_in_r²SCAN": [{"neighbours": "7 O at 2.04 to 2.25 Å", "Bader_charge_e": 2.65}]}, {"line": "O 1s", "atom": "O11", "which": "of the O at and around the defect, the one with the largest initial-state shift, which is on or near a site of its own, 2.6 Å from the nearest part of the defect", "neighbours_in_r²SCAN": "3 Hf at 1.99 to 2.16 Å", "Bader_charge_in_r²SCAN_e": -1.29, "against": "the line of O on the same kind of site in the perfect crystal", "shift_eV": {"r²SCAN": -0.81, "HSE06": -0.84, "PBEsol": -0.76}, "shift_from_the_mean_line_of_all_its_sites_eV": {"r²SCAN": -1.05, "HSE06": -1.1, "PBEsol": -0.99}, "agreement_between_methods": "The three methods agree on the sign. They span 0.08 eV, or 10% of their mean size.", "parts_in_r²SCAN_eV": {"initial_state": -0.7, "screening": -0.11}, "alignment_and_images_included_in_r²SCAN_eV": -0.39, "reference_sites_in_r²SCAN": [{"share": 0.5, "neighbours": "4 Hf at 2.14 to 2.25 Å", "Bader_charge_e": -1.35, "shift_from_the_mean_eV": 0.24}, {"is_this_atom's": true, "share": 0.5, "neighbours": "3 Hf at 2.04 to 2.14 Å", "Bader_charge_e": -1.29, "shift_from_the_mean_eV": -0.24}]}], "structure_in_r²SCAN": {"shape": "One C lies on a 4-fold site of O, with 4 Hf at 2.08 to 2.15 Å and 1 O at 2.63 Å. A 4-fold site of O is empty, 2.48 Å from the C. The empty site of O is of kind 1 of 2, which has 4 Hf at 2.14 to 2.25 Å in the perfect crystal. The site of O that holds C is of kind 1 of 2, which has 4 Hf at 2.14 to 2.25 Å in the perfect crystal.", "largest_force_eV_per_Å": 0.02, "triplet_above_the_closed_shell_at_this_structure_and_k_point_eV": 1.57, "nearest_and_most_shifted_atoms": {"columns": "atom, x, y and z (Å from the defect's middle), Bader charge (e), and initial-state shift (eV; C 1s, Hf 4f and O 1s) from its own site in the perfect crystal, or for one of the defect's own atoms from its reference", "rows": ["C1 0.244 -1.213 0.084 -1.88 -10.75", "Hf2 0.884 0.152 1.522 +2.33 -1.50", "Hf3 1.307 2.294 -1.051 +2.00 -0.69", "Hf4 -0.845 -0.274 -1.479 +2.30 -1.31", "Hf5 -1.271 -2.346 1.062 +2.50 -1.06", "Hf6 1.272 -2.745 -1.021 +2.52 -0.92", "Hf7 -1.305 2.750 1.113 +2.41 -0.48", "O8 2.074 1.672 0.814 -1.32 -0.39", "O9 -0.682 1.292 2.495 -1.38 -0.34", "O10 0.203 1.300 -2.666 -1.37 -0.24", "O11 -2.185 -1.707 -0.787 -1.29 -0.70", "O12 0.712 -1.377 -2.587 -1.35 -0.48", "O13 0.251 3.880 0.136 -1.37 -0.31", "O14 -0.202 -1.366 2.816 -1.35 -0.51", "O15 -0.251 -4.014 -0.072 -1.36 -0.48", "O16 -2.620 0.851 -1.778 -1.31 -0.50", "O17 -3.050 -3.530 0.802 -1.30 -0.53", "O18 2.495 -4.377 -1.784 -1.30 -0.59"]}, "references": {"C_i(+4)": "One C lies between the sites, with 4 O at 1.39 to 1.43 Å and 4 Hf at 2.61 to 2.81 Å. Of the host's other atoms, these have drawn apart: Hf–O from 2.14 to 2.90 Å, O–Hf from 2.16 to 2.97 Å and Hf–O from 2.14 to 2.81 Å."}, "primitive_cell_Å": ["5.1136 0.0000 -0.0068", "0.0000 5.1816 0.0000", "-0.8647 0.0000 5.2237"], "supercell_matrix": [[-1, 2, -1], [1, 2, 1], [2, -1, -1]], "nearest_image_Å": 12.4}, "run_times": ["r²SCAN relaxation in VASP, with core levels and a triplet's single point, 2 runs (143 to 145 atoms): 564 to 884 s each on 16 vCPUs (AMD EPYC).", "r²SCAN relaxation of the perfect cell in VASP, with core levels and Bader charges (144 atoms): 341 s on 16 vCPUs (AMD EPYC).", "r²SCAN single point in VASP, and its Bader charges in critic2, 3 runs (143 to 145 atoms): 246 to 274 s each on 16 vCPUs (AMD EPYC).", "r²SCAN single points without a core hole and with each, in VASP, from a semilocal warm-up, 4 runs (143 to 145 atoms): 415 to 891 s each on 16 vCPUs (AMD EPYC).", "HSE06 single point without a core hole, in VASP, from a semilocal warm-up, 3 runs (143 to 145 atoms): 1,096 to 2,085 s each on 16 vCPUs (AMD EPYC, Intel Xeon).", "HSE06 single point with a core hole, in VASP, from a semilocal warm-up, 7 runs (143 to 145 atoms): 1,015 to 1,972 s each on 16 vCPUs (AMD EPYC, Intel Xeon).", "PBEsol single points without a core hole and with each, in VASP, from a semilocal warm-up, 4 runs (143 to 145 atoms): 272 to 549 s each on 16 vCPUs (AMD EPYC).", "PBEsol single point without a core hole, in VASP, from a semilocal warm-up (144 atoms): 222 s on 16 vCPUs (AMD EPYC)."]}